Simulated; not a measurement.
{"formula": "LaPdCuSb2", "space_group": "P4/nmm", "property": "electric field gradients and quadrupole couplings", "method": {"name": "r²SCAN", "program": "dft", "known_error": "In our tests on 74 crystals, 83 quadrupole couplings of various elements lay typically 10% from the measured ones, and within 25% four times in five, though small ones can be far off."}, "notes": ["The gradients are for atoms at rest. Vzz is the tensor's principal value of largest size. A coupling is the size of eQVzz/h, for the isotope's tabulated quadrupole moment Q (Stone, IAEA, INDC(NDS)-0833, 2021). A site's number counts its element's sites in the structure's order.", "Spin–orbit coupling is left out, which can move the gradients at and beside Sb. In our tests it moved some heavy elements' by next to nothing, and Bi's in Bi₂Se₃ by over half."], "caution": "Some of these results are doubtful; see the notes after them.", "values": {"sites": {"La": {"Vzz_1e21_V_per_m2": 0.53, "asymmetry": 0.0, "isotope": "139La", "quadrupole_coupling_size_MHz": 2.62, "highest_NQR_line_MHz": 0.562}, "Pd": {"Vzz_1e21_V_per_m2": null}, "Cu": {"Vzz_1e21_V_per_m2": -1.2, "asymmetry": 0.0, "Vzz_axis": "along c (towards a neighbouring Sb)", "isotope": "63Cu", "quadrupole_coupling_size_MHz": 6.38, "highest_NQR_line_MHz": 3.19}, "Sb1": {"Vzz_1e21_V_per_m2": -24.1, "asymmetry": 0.0, "isotope": "121Sb", "quadrupole_coupling_size_MHz": 316, "highest_NQR_line_MHz": 94.9}, "Sb2": {"Vzz_1e21_V_per_m2": 1.58, "asymmetry": 0.0, "isotope": "121Sb", "quadrupole_coupling_size_MHz": 20.7, "highest_NQR_line_MHz": 6.21}}}, "structure": {"origin_choice": 2, "cell": {"a": 4.652, "c": 10.363}, "sites": [["La", "2c", 0.25, 0.25, 0.2365], ["Pd", "2a", 0.75, 0.25, 0], ["Cu", "2c", 0.25, 0.25, 0.6246], ["Sb", "2b", 0.75, 0.25, 0.5], ["Sb", "2c", 0.25, 0.25, 0.8677]], "relaxed_in": "r²SCAN", "starting_structure": "a calculated one from the Open Quantum Materials Database"}, "ground_state": {"method": "r²SCAN", "program": "dft", "energy_above_hull_meV_per_atom": 46, "magnetic_order": "none"}, "notes_on_the_results": {"notes": ["In 10²¹ V/m², Vzz comes out as +0.16 (asymmetry 0.00) at Pd. That isn't given as a value, since it changes much with the k-points.", "At Cu, a coarser mesh of k-points changes the gradient by 6%.", "By Löwdin's projections, Cu's d orbitals hold 9.74 electrons, and dxy + dx²−y² − (dxz + dyz)/2 − dz² is 0.00, with z along the axis of Vzz. These counts move charge from anions to cations, so they compare only between sites with like neighbours, and to about 0.03 electron. A positive imbalance makes Vzz more positive, but uneven p orbitals, which aren't counted, often outweigh it.", "At La, Sb1 and Sb2, a coarser mesh of k-points may change the gradient by up to a quarter, or by 0.04 × 10²¹ V/m² where it is small."]}, "run_times": {"this_property": ["r²SCAN single point with electric field gradients (10 atoms, 1,800 k-points): 21 s on 16 vCPUs (AMD EPYC).", "r²SCAN single point with electric field gradients (10 atoms, 800 k-points): 38 s on 4 vCPUs (AMD EPYC).", "r²SCAN single point (10 atoms, 384 k-points): 29 s on 4 vCPUs (AMD EPYC).", "Together these used 10 vCPU-minutes."]}}